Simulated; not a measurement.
{"material": "amorphous Si₉₂Ti₈ oxide", "family": "silicate glasses and oxynitrides", "design": {"base": "Si", "second": "Ti", "second_percent": 8, "third": null, "third_percent": 0, "fourth": null, "fourth_percent": 0, "nitrogen": 0}, "nominal_atomic_percent": {"O": 66.67, "Si": 30.67, "Ti": 2.67}, "method": "One cell of this glass, which learned potentials quenched from the melt and DFT then relaxed. One cell's values scatter about the glass's. Springs kept the hot anions from pairing. So fast a quench leaves more disorder than a real glass has, and the composition may really crystallise or unmix. VASP then calculated the cells in r²SCAN+rVV10 at one k-point, without spin. A cell counts as relaxed if no force is over 0.15 eV/Å. A learned potential proposes how the ions follow a strain or a field, and directions in which it slides are pinned. That can leave one cell's modulus a fifth too high. The moduli are Voigt's averages, an upper bound. Neighbours are counted within 1.32 times the cation's usual distance to its three nearest anions, and their means are over the cations. The mean bond length averages each kind of bond's median. The formation energy is from the elements' crystals and molecules, whose runs had their own cutoff and k-meshes, with no correction. The electrons' responses are plain r²SCAN's. The spectrum is of independent electrons on a finer mesh, with the empty bands raised by HSE06's shift. Tauc's line is fitted where α is 30,000 to 100,000 per cm, and no gap is given where it ends well below the cells' lowest transitions. The index is at 633 nm, from ε∞ in a finite field, with that spectrum's dispersion.", "check_against_measurements": {"summary": "Against measurements on dense films and bulk glasses of oxides and oxynitrides, this method's mean error, and its root-mean-square error in a change, were: density 1% low and 5% (45 cases); Young's modulus 18% low and 21% (29 cases); index 1% high and 3% (34 cases); dielectric constant κ 3% low and 37% (76 cases); Tauc gap 13% low and 23% (31 cases, and 1 with no value). Over amorphous materials of all sorts, they were 1% high and 2% for 50 bond lengths, and 1% high and 13% for 53 coordination numbers. No formation energy or thermal conductivity was compared.", "properties": {"density": {"bar": "met", "least_change_taken_as_resolved": "12%"}, "Young's modulus": {"bar": "missed, with an error in a change of 21% (23% among films), against a bar of 11% and 64% for predicting no change", "least_change_taken_as_resolved": "26%"}, "refractive index": {"bar": "missed, with an error in a change of 4.1% among films, against a bar of 3.5% and 19% for predicting no change", "least_change_taken_as_resolved": "7%"}, "dielectric constant κ": {"bar": "missed, with an error in a change of 37% (45% among films), against a bar of 15% and 90% for predicting no change", "least_change_taken_as_resolved": "57%"}, "Tauc gap": {"bar": "missed, with an error in a change of 23%, against a bar of 9% and 39% for predicting no change", "least_change_taken_as_resolved": "26%"}, "mean bond length": {"bar": "missed, with an error in a change of 2.7% among films, against a bar of 2% and 22% for predicting no change", "least_change_taken_as_resolved": "4%"}, "mean coordination number": {"bar": "missed, with an error in a change of 13% (15% among films), against a bar of 10% and 69% for predicting no change", "least_change_taken_as_resolved": "17%"}}}, "atoms_in_the_cell": {"O": 66, "Si": 31, "Ti": 2}, "density_g_per_cm3": 2.339, "youngs_modulus_gpa": 69.548, "mean_coordination": 4.0, "mean_bond_length_angstrom": 1.633, "formation_energy_ev_per_atom": -2.98, "static_dielectric_constant": 4.08, "refractive_index": 1.509, "bulk_modulus_gpa": 37.517, "shear_modulus_gpa": 29.197, "electronic_dielectric_constant": 2.249, "hse06_gap_between_levels_at_gamma_ev": 5.865, "failures": [], "structure_from_the_learned_potential": {"cubic_cell_side_angstrom": 11.302, "positions_angstrom": {"O": [[3.453, 6.714, 0.389], [8.042, 7.446, 5.257], [8.291, 10.843, 1.952], [11.088, 5.784, 11.185], [0.807, 4.423, 1.76], [2.684, 10.421, 3.72], [5.623, 8.986, 9.617], [1.311, 3.782, 8.316], [5.54, 10.858, 0.246], [10.42, 9.628, 8.579], [2.5, 8.136, 5.103], [8.79, 6.068, 9.639], [8.924, 5.696, 6.949], [3.808, 6.093, 5.723], [7.011, 8.817, 3.184], [6.71, 3.875, 4.82], [10.949, 2.048, 5.997], [3.004, 1.777, 8.348], [1.382, 6.076, 6.444], [6.455, 2.153, 0.636], [0.407, 3.755, 4.285], [5.559, 7.864, 5.154], [3.44, 1.355, 2.511], [11.119, 6.589, 8.725], [7.922, 10.747, 4.678], [9.805, 3.943, 8.604], [9.916, 10.607, 11.134], [1.742, 5.987, 3.816], [5.683, 6.16, 7.402], [0.938, 10.01, 10.444], [1.274, 1.29, 3.996], [7.742, 0.462, 10.667], [10.525, 6.983, 4.959], [5.253, 1.384, 9.729], [6.676, 6.168, 3.426], [4.134, 3.993, 7.725], [9.184, 0.431, 7.095], [0.135, 3.305, 10.641], [6.463, 10.157, 7.345], [2.757, 6.564, 9.14], [5.056, 3.457, 2.306], [10.96, 1.69, 8.648], [0.682, 8.72, 3.474], [1.363, 8.697, 7.641], [2.315, 4.64, 10.89], [4.079, 10.719, 8.417], [4.593, 2.33, 4.666], [9.557, 9.106, 3.497], [7.026, 4.393, 8.488], [3.206, 8.096, 2.602], [5.326, 8.342, 0.915], [0.565, 11.202, 7.1], [6.695, 1.488, 6.046], [6.742, 1.743, 3.319], [7.614, 3.975, 2.294], [1.513, 11.261, 1.513], [3.027, 9.374, 0.37], [10.729, 9.313, 5.875], [2.193, 2.84, 6.075], [10.258, 8.124, 10.679], [8.914, 5.114, 4.346], [7.617, 9.236, 0.013], [4.411, 8.379, 7.345], [2.887, 0.461, 10.58], [2.781, 3.753, 3.355], [4.839, 5.212, 9.873]], "Si": [[9.149, 6.273, 5.455], [2.281, 8.865, 3.685], [6.519, 2.795, 2.079], [1.384, 4.515, 3.252], [10.252, 6.631, 10.096], [7.477, 4.783, 3.702], [10.707, 8.528, 4.456], [8.191, 9.931, 3.3], [3.386, 5.762, 10.399], [4.858, 7.133, 6.407], [8.406, 10.622, 0.333], [0.927, 2.454, 5.102], [2.334, 6.521, 5.221], [3.801, 0.752, 9.275], [2.175, 0.439, 2.935], [11.214, 3.229, 9.031], [2.071, 10.639, 0.101], [3.736, 8.127, 1.086], [2.691, 3.164, 7.601], [0.13, 9.667, 7.289], [5.417, 4.876, 8.365], [8.577, 5.005, 8.394], [10.713, 9.592, 10.18], [6.211, 0.919, 10.948], [6.01, 9.328, 11.152], [5.171, 9.558, 8.157], [0.79, 4.546, 0.154], [10.693, 1.015, 7.21], [3.954, 2.714, 3.219], [6.812, 7.584, 4.205], [6.209, 2.328, 4.771]], "Ti": [[7.589, 11.252, 6.371], [1.4, 6.937, 8.024]]}}, "structure_relaxed_by_dft": {"cubic_cell_side_angstrom": 11.281, "positions_angstrom": {"O": [[3.442, 6.693, 0.4], [8.036, 7.444, 5.236], [8.269, 10.847, 1.94], [11.094, 5.773, 11.13], [0.793, 4.411, 1.754], [2.695, 10.412, 3.735], [5.609, 8.949, 9.597], [1.295, 3.777, 8.3], [5.534, 10.829, 0.238], [10.409, 9.612, 8.562], [2.495, 8.119, 5.111], [8.772, 6.056, 9.624], [8.909, 5.694, 6.939], [3.805, 6.065, 5.687], [6.998, 8.809, 3.167], [6.718, 3.871, 4.821], [10.902, 2.045, 5.986], [2.98, 1.769, 8.326], [1.388, 6.042, 6.43], [6.422, 2.135, 0.648], [0.386, 3.761, 4.281], [5.543, 7.846, 5.13], [3.443, 1.36, 2.524], [11.09, 6.614, 8.685], [7.898, 10.738, 4.67], [9.787, 3.933, 8.586], [9.909, 10.611, 11.106], [1.727, 5.991, 3.793], [5.673, 6.138, 7.379], [0.949, 9.978, 10.428], [1.252, 1.292, 3.983], [7.724, 0.473, 10.624], [10.52, 6.983, 4.948], [5.235, 1.388, 9.7], [6.674, 6.153, 3.408], [4.114, 3.988, 7.707], [9.155, 0.407, 7.099], [0.13, 3.277, 10.629], [6.449, 10.123, 7.334], [2.751, 6.551, 9.135], [5.05, 3.466, 2.32], [10.93, 1.67, 8.641], [0.695, 8.72, 3.463], [1.381, 8.685, 7.612], [2.323, 4.606, 10.87], [4.061, 10.69, 8.404], [4.575, 2.355, 4.687], [9.546, 9.11, 3.476], [7.013, 4.37, 8.464], [3.227, 8.084, 2.618], [5.336, 8.308, 0.917], [0.571, 11.189, 7.076], [6.674, 1.491, 6.068], [6.708, 1.731, 3.334], [7.617, 3.947, 2.293], [1.517, 11.232, 1.52], [3.039, 9.352, 0.378], [10.705, 9.308, 5.86], [2.172, 2.834, 6.059], [10.237, 8.115, 10.672], [8.917, 5.113, 4.334], [7.619, 9.229, 0.001], [4.393, 8.35, 7.326], [2.885, 0.465, 10.572], [2.759, 3.753, 3.358], [4.833, 5.194, 9.854]], "Si": [[9.145, 6.27, 5.447], [2.294, 8.856, 3.692], [6.505, 2.783, 2.086], [1.363, 4.515, 3.245], [10.235, 6.628, 10.066], [7.483, 4.772, 3.69], [10.692, 8.527, 4.438], [8.173, 9.928, 3.285], [3.382, 5.741, 10.387], [4.847, 7.109, 6.382], [8.396, 10.623, 0.321], [0.902, 2.454, 5.093], [2.326, 6.5, 5.204], [3.783, 0.75, 9.253], [2.175, 0.443, 2.94], [11.186, 3.21, 9.019], [2.077, 10.613, 0.107], [3.745, 8.103, 1.096], [2.673, 3.158, 7.583], [0.14, 9.651, 7.271], [5.406, 4.855, 8.345], [8.558, 4.992, 8.377], [10.699, 9.579, 10.164], [6.191, 0.919, 10.918], [6.008, 9.297, 11.127], [5.151, 9.527, 8.142], [0.793, 4.521, 0.148], [10.661, 1.007, 7.198], [3.943, 2.726, 3.231], [6.802, 7.571, 4.185], [6.194, 2.331, 4.786]], "Ti": [[7.562, 11.226, 6.364], [1.407, 6.928, 8.001]]}}, "run_times": ["melt and quench on the learned potential PET-MAD-S 1.6 (with VASP's single points, to correct its pressure), 4 runs (99 to 102 atoms): 5,130 to 5,673 s each on 4 vCPUs (AMD EPYC).", "r²SCAN+rVV10 relaxation in VASP, 6 runs (99 to 102 atoms): 265 to 745 s each on 16 vCPUs (AMD EPYC, Intel Xeon).", "r²SCAN response to a field in VASP, 4 runs (99 to 102 atoms): 1,126 to 2,576 s each on 16 vCPUs (AMD EPYC).", "r²SCAN response to a field in VASP (again, by damped steps, as the Born charges had missed their sum rule), 2 runs (99 to 102 atoms): 1,603 to 2,637 s each on 16 vCPUs (AMD EPYC).", "r²SCAN+rVV10 force constants in VASP, 4 runs (99 to 102 atoms): 742 to 1,087 s each on 16 vCPUs (AMD EPYC).", "r²SCAN+rVV10 elastic constants in VASP, 6 runs (99 to 102 atoms): 746 to 1,280 s each on 16 vCPUs (AMD EPYC, Intel Xeon).", "HSE06 levels in VASP, 4 runs (99 to 102 atoms): 184 to 221 s each on 16 vCPUs (AMD EPYC, Intel Xeon).", "r²SCAN optical spectrum in VASP, 4 runs (99 to 102 atoms): 570 to 839 s each on 16 vCPUs (AMD EPYC, Intel Xeon).", "melt and quench on the learned potential PET-MAD-S 1.6, 2 runs (99 atoms): 7,252 to 7,351 s each on 4 vCPUs (AMD EPYC)."]}